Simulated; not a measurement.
{"formula": "Rb2Nd2PaS6", "space_group": "C2/m", "property": "magnetic ground state among collinear orders", "method": {"name": "r²SCAN+rVV10", "program": "our DFT code", "known_error": "On compounds of Ce, Yb and the actinides in our tests, it told rightly whether a magnet has a net moment or is an antiferromagnet in 29 of 41, and gave moments to 30 of 43 that have no magnetic order. Its competing phases and elements may have used any of our builds. Put on one zero, their energies agreed within 0.13 meV per atom in nine of ten, but about one magnetic run in fifty ended in another state."}, "notes": ["The moments are spins alone, and a site's is that within a sphere whose radius is about 0.4 of its atom's shortest bond.", "The values with spin–orbit coupling rest on a further run, with no atom moved and the spins started along c. All the others leave it out. That run, and the one without it on the same k-points, are VASP's in r²SCAN, since our DFT code can't add it with our PAW files that hold 4f electrons in the core. VASP's hold them there too.", "Few compounds of Pa have been made, so a missing competing phase is likelier than usual.", "Nd is calculated as trivalent, with its 4f electrons held in the core, so their moment and levels are left out. Its PAW file is pslibrary's, regenerated with an added f projector that was set by agreement with VASP.", "A partly filled 5f shell has several states in r²SCAN, and a calculation can end in one that is up to 0.1 eV per atom above the lowest, with another gap and another ranking of the magnetic orders.", "The moments on protactinium are the spins alone, without the orbital moment, which opposes the spin and is usually as large or larger. The real moments on protactinium, and their order, may be quite different, or they may vanish.", "r²SCAN puts the filled 5f levels of protactinium too high and the empty ones too low, so the real gap may be much wider than r²SCAN's.", "The ground state's values with spin–orbit coupling are our DFT code's without it, plus the changes that VASP finds in r²SCAN, since our DFT code can't add it with our PAW files that hold 4f electrons in the core."], "caution": "Some of these results are doubtful; see the notes after them.", "values": {"magnetic_order_without_4f_moments": "ferromagnetic", "kind_of_order_is_decided_in_this_method": false, "net_moment_without_4f_moments_μB_per_formula_unit": 1.0, "magnetisation_without_4f_moments_T": 0.034, "site_moments_without_4f_moments_μB": {"Pa": 0.89}, "with_spin_orbit": {"sizes_of_spin_moments_without_4f_moments_μB": {"Pa": 0.86}, "net_spin_moment_without_4f_moments_μB_per_formula_unit": 0.95}, "without_it_on_the_same_k_points": {"sizes_of_spin_moments_without_4f_moments_μB": {"Pa": 0.91}, "net_spin_moment_without_4f_moments_μB_per_formula_unit": 1.0}, "list_of_orders": [{"order": "parallel spins", "energy_meV_per_magnetic_atom": 0}, {"order": "spins opposed in none of the Pa–Pa pairs at 7.15 Å and all at 8.10 Å", "energy_meV_per_magnetic_atom": 0.0}, {"order": "spins opposed in half of the Pa–Pa pairs at 7.15 Å and none at 8.10 Å", "energy_meV_per_magnetic_atom": 2.9}, {"order": "spins opposed in half of the Pa–Pa pairs at 7.15 Å and all at 8.10 Å", "energy_meV_per_magnetic_atom": 2.9}, {"order": "spins opposed in all of the Pa–Pa pairs at 7.15 Å and none at 8.10 Å", "energy_meV_per_magnetic_atom": 3.3}]}, "structure": {"cell": {"a": 7.174, "b": 12.367, "c": 8.104, "beta": 107.41}, "sites": [["Rb", "4g", 0, 0.1697, 0], ["Nd", "4h", 0, 0.3342, 0.5], ["Pa", "2c", 0, 0, 0.5], ["S", "4i", 0.2543, 0, 0.3069], ["S", "8j", 0.2255, 0.1621, 0.693]], "relaxed_in": "r²SCAN+rVV10", "starting_structure": "a calculated one from the Alexandria database"}, "ground_state": {"method": "r²SCAN+rVV10", "program": "our DFT code", "energy_above_hull_meV_per_atom": 27}, "notes_on_the_results": {"notes": ["By their coarse meshes of k-points, the list's energies can be several meV off.", "The magnetic order is undecided, since the lowest states are too close to rank with confidence. One of them has opposed spins and no net moment, and the values are for another.", "This is the lowest state found from eight collinear starts. The list's distances and energies, per Pa, are from rougher runs with fewer k-points, on the structure relaxed from parallel spins. With the full k-points, and relaxed only where that promised a gain, the best other state lies within 0.1 meV per Pa of it. In the rougher runs, an opposed order at +3.3 meV per Pa has a gap in r²SCAN+rVV10 that is 0.07 eV wider than parallel spins'. The list leaves out further states, from +3.1 up.", "The ground state's band edges weren't searched for again with spin–orbit coupling, so its gap with that may be too wide."]}}